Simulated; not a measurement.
{"formula": "YBiO3", "space_group": "Pnma", "property": "refractive index and optical absorption", "method": {"name": "r²SCAN with spin–orbit coupling, by independent particles, with the shift that would give HSE06's gap without the coupling, and without excitons, local fields or phonons", "program": "dft", "known_error": "In our tests it missed 15 measured gaps of compounds of Tl, Pb or Bi by 0.4 eV on average, mostly too low, and eight refractive indices were 4% too high."}, "notes": ["Each transition is smeared by 0.1 eV, which limits how well an onset is placed.", "The remaining notes are on the crystal's structure and ground state.", "With spin–orbit coupling a gap in r²SCAN is usually too narrow, so it needn't be nearer the real one than the gap without."], "structure": {"cell": {"a": 6.233, "b": 8.395, "c": 5.755}, "sites": [["Y", "4a", 0, 0, 0], ["Bi", "4c", 0.0302, 0.25, 0.4875], ["O", "4c", 0.4486, 0.25, 0.6484], ["O", "8d", 0.1798, 0.567, 0.6638]], "relaxed_in": "r²SCAN", "starting_structure": "a calculated one from the Alexandria database"}, "values": {"refractive_index_at_long_wavelengths": 2.26, "electronic_permittivity": 5.13, "refractive_index_at_589_nm": 2.36, "refractive_index_at_589_nm_by_polarisation": {"along a": 2.31, "along b": 2.36, "along c": 2.41}, "birefringence_at_long_wavelengths": 0.089, "birefringence_at_589_nm": 0.101, "abbe_number": 18, "onset_of_direct_absorption_at_1_per_μm_eV": 3.82, "onset_above_band_gap_eV": 0.28, "onset_of_direct_absorption_at_10_per_μm_eV": 3.98, "direct_absorption_at_589_nm_per_μm": 0, "efficiency_of_an_ideal_solar_cell_0.5_μm_thick_by_direct_absorption_percent": 0.4}, "ground_state": {"method": "r²SCAN", "program": "dft", "energy_above_hull_meV_per_atom": 53, "magnetic_order": "none"}, "notes_on_the_results": {"notes": ["Every transition is moved up by 0.60 eV, which without the coupling would make the least direct gap 3.94 eV, as in HSE06. The coupling narrows r²SCAN's least direct gap by 0.40 eV, to 2.95 eV, which the shift makes 3.55 eV. It narrows r²SCAN's band gap by 0.40 eV, and the same change turns the 3.94 eV in HSE06 into 3.55 eV.", "The polarisations' onsets lie close together: their spread, from where one reaches 1 per μm to where all do, is 0.04 eV.", "Up to 11 eV, the mean ε₂, smoothed, has peaks of 6.5 at 5.9 eV and 6.7 at 8.1 eV.", "Without the coupling, by the same functional and shift, absorption would reach 1 per μm at 4.33 eV, which is 0.39 eV above its band gap of 3.94 eV; the index at 589 nm would be 2.31; the Abbe number would be 22.1; a film's efficiency would be 0.0%.", "The remaining notes are on the crystal's structure and ground state.", "Without spin–orbit coupling, a wide gap in r²SCAN of an oxide of Bi is typically within about 10% of the measured edge of absorption."]}, "run_times": {"this_property": ["r²SCAN single point (20 atoms, 36 k-points): 16 s on 4 vCPUs (Intel Xeon).", "HSE06 single point with band energies (20 atoms, 24 k-points, bands at 5 k-points): 32 s on 16 vCPUs (AMD EPYC).", "r²SCAN+SOC single point with band energies (20 atoms, 36 k-points, with a search for the band edges over many further k-points): 11 s on 16 vCPUs (AMD EPYC).", "r²SCAN+SOC single point with independent-particle optics (20 atoms, 64 k-points, 1,728-point k-mesh for the optics, 168 empty bands): 30 min on 32 vCPUs (AMD EPYC).", "r²SCAN single point with independent-particle optics (20 atoms, 64 k-points, 1,728-point k-mesh for the optics, 84 empty bands): 2.6 min on 16 vCPUs (AMD EPYC).", "r²SCAN single point with independent-particle optics (20 atoms, 72 k-points, 84 empty bands): 9.5 min on 4 vCPUs (AMD EPYC).", "Together these used 18 vCPU-hours."]}}